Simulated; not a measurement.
{"formula": "La2SiO5", "space_group": "C2/c", "property": "band gap", "method": {"name": "HSE06, without phonons or spin–orbit coupling, but for the values that name the coupling", "program": "dft"}, "caution": "The crystal's structure or ground state is in some doubt; see the notes after the results.", "structure": {"cell": {"a": 11.433, "b": 11.853, "c": 11.655, "beta": 98.8}, "sites": [["La", "8f", 0.0253, 0.1383, 0.4294], ["La", "8f", 0.1411, 0.3571, 0.9302], ["La", "8f", 0.1915, 0.3327, 0.2575], ["Si", "4e", 0, 0.8725, 0.25], ["Si", "8f", 0.1683, 0.4023, 0.5595], ["O", "4e", 0, 0.248, 0.25], ["O", "8f", 0.0217, 0.0514, 0.637], ["O", "8f", 0.0595, 0.3123, 0.5389], ["O", "8f", 0.1155, 0.2077, 0.7898], ["O", "8f", 0.1293, 0.4818, 0.1197], ["O", "8f", 0.1659, 0.22, 0.0767], ["O", "8f", 0.2047, 0.4439, 0.4344], ["O", "8f", 0.2159, 0.1567, 0.3661]], "relaxed_in": "r²SCAN", "starting_structure": "a calculated one from the Materials Project"}, "values": {"band_gap_eV": 5.57, "gap_type": "direct", "valence_top_at": "Γ", "conduction_bottom_at": "Γ", "least_direct_gap_eV": 5.57, "band_gap_with_spin_orbit_eV": 5.57}, "measured": ["Measured on La2SiO5 (P21/c): optical gap 4.94 eV (undoped, indirect Tauc plot, diffuse reflectance).", "Measured on La2SiO5 (P21/c): optical gap 4.94 eV (undoped, indirect-allowed Tauc plot, diffuse reflectance)."], "ground_state": {"method": "r²SCAN", "program": "dft", "energy_above_hull_meV_per_atom": 76, "band_gap_eV": 4.5, "magnetic_order": "none"}, "notes_on_the_results": {"notes": ["Spin–orbit coupling doesn't change the gap in r²SCAN on this structure, and so is taken not to change HSE06's.", "The remaining notes are on the crystal's structure and ground state.", "The crystal lies 76 meV per atom above another structure of this formula, one from the Materials Project in space group P2_1/c."], "on_the_method": {"known_error": "In our tests on crystals other than halides to which it gave 4 to 6 eV, HSE06 missed 14 measured band gaps by 0.4 eV on average, nearly always too narrow, and 28 edges of absorption by as much, either way."}}, "run_times": {"this_property": ["HSE06 single point with band energies (48 atoms, 8 k-points, bands at 3 k-points): 46 s on 32 vCPUs (AMD EPYC).", "r²SCAN+SOC single point with band energies (48 atoms, 16 k-points, with a search for the band edges over many further k-points): 83 s on 16 vCPUs (AMD EPYC).", "Together these used 47 vCPU-minutes.", "Of these, the runs added for a study of the band edges with spin–orbit coupling (methods run: r²SCAN+SOC) used 22 vCPU-minutes.", "A calculation may also rest on runs that weren't added for it."]}}